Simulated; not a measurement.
{"formula": "CoMnCr2O6", "space_group": "R3", "property": "spontaneous polarisation and its reversal", "method": {"name": "r²SCAN+U (U = 2.3 eV on Co, 1.7 eV on Mn and 1 eV on Cr), with a search for a non-polar structure from which the Berry phase could be followed, at 0 K", "program": "The DFT code, with our own scripts for that search", "known_error": "The error of these figures isn't known, since our tests against measurement counted no such run."}, "notes": ["References were sought only in the crystal's primitive cell. An antipolar order that needs a larger cell wasn't tried, and could lie far lower, even below the crystal.", "The remaining notes are on the crystal's structure and ground state.", "In our tests on oxides, the gap in r²SCAN with a U missed measured ones by 0.5 eV on average, and was about as often too wide as too narrow.", "r²SCAN+U can choose the wrong magnetic order, or give one to a crystal that really has none."], "caution": "Some of these results are doubtful; see the notes after them.", "values": {"spontaneous_polarisation_μC_per_cm2": null, "switching_barrier_upper_bound_meV_per_atom": null, "polar_well_depth_upper_bound_meV_per_atom": null, "ideal_switching_field_upper_bound_MV_per_cm": null}, "structure": {"cell": {"a": 4.991, "c": 13.526}, "sites": [["Co", "3a", 0, 0, 0], ["Mn", "3a", 0, 0, 0.486], ["Cr", "3a", 0, 0, 0.2886], ["Cr", "3a", 0, 0, 0.7948], ["O", "9b", 0.0157, 0.3003, 0.3919], ["O", "9b", 0.021, 0.6742, 0.5528]], "relaxed_in": "r²SCAN+U (U = 2.3 eV on Co, 1.7 eV on Mn and 1 eV on Cr)", "starting_structure": "a calculated one from the Alexandria database"}, "ground_state": {"method": "r²SCAN+U", "program": "dft", "energy_above_hull_meV_per_atom": 27, "magnetic_order": "ferrimagnetic"}, "notes_on_the_results": {"notes": ["No polarisation or barrier is given. The reference is a non-polar structure halfway to the reversed crystal, but the electrons' state and its Berry phase couldn't be followed smoothly to it. Each atom is taken straight to a nearby place of its kind in the reversed copy, so routes on which a group turns far, and most on which layers slide, aren't tried.", "Relaxed with its symmetry held, the reference has space group R-3, and came out 64.9 meV per atom above the crystal.", "With its own axes and origin, it has a = 5.024 Å and c = 14.481 Å, with Co at 3a (0, 0, 0), Mn at 3b (0, 0, 0.5), Cr at 6c (0, 0, 0.181) and O at 18f (0.0075, 0.3622, 0.764).", "Another reference, in space group R32, lies 199 meV per atom above the crystal. It gives no polarisation, since it came out with no gap, or one under 0.15 eV, which in a magnet may be a failing of the calculation.", "The lowest reference did relax, but we give no depth for the polar well where a calculation on its route failed or is in doubt.", "With a U this crystal's electrons have several states, which weren't searched again in the reference. That could therefore lie lower, so its energy, the well's depth and the field aren't given as values. Where a reference slides back into the crystal, it is relaxed again from a symmetric filling of the orbitals, which can leave it tens of meV per atom too high."]}, "run_times": {"this_property": ["r²SCAN+U relaxation (10 atoms, 98 k-points, spin-polarised, 11 steps): 34 s on 4 vCPUs (AMD EPYC).", "r²SCAN+U relaxation, 3 runs (10 atoms, spin-polarised): from 11 s (98 k-points, 2 steps) to 26 s (432 k-points, 3 steps) on 16 vCPUs, summing to 56 s.", "r²SCAN+U single point, 2 runs (10 atoms, spin-polarised): 14 s (432 k-points) and 27 s (1,024 k-points) on 16 vCPUs (AMD EPYC).", "r²SCAN+U single point with band energies, 3 runs (10 atoms, 432 k-points, spin-polarised): from 12 s (bands at 30 k-points) to 22 s (bands at 93 k-points) on 16 vCPUs (AMD EPYC), summing to 51 s.", "r²SCAN+U single point with Berry-phase polarisation, 12 runs (10 atoms, 7×7×7 k-mesh, spin-polarised): 29 to 37 s each on 4 vCPUs (AMD EPYC), summing to 6.7 min.", "Together these used 69 vCPU-minutes."]}}